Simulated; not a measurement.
{"formula": "CuAlSe2", "space_group": "I-42d", "property": "relaxed structure and ground state", "method": {"name": "LDA", "program": "dft", "in_general": "The crystal is relaxed with density functional theory in a plane-wave PAW code, using LDA, the local density approximation, with spin. DFT starts from a learned potential's guess (PET-MAD or PET-OMat) where that lies near the starting structure, and from the starting structure too where the guess goes far. A few collinear magnetic orders are tried wherever a moment survives, and the relaxation keeps the starting symmetry unless such an order lowers it. All this is at 0 K, for perfectly ordered crystals, without zero-point energy, spin–orbit coupling, a Hubbard U or long-range dispersion forces.", "caveats": ["Its PAW files were made for PBE, and in tests two programs' LDA formation energies typically differed by 0.01 eV per atom, and by 0.02 in oxides."]}, "structure": {"cell": {"a": 5.497, "c": 10.937}, "sites": [["Cu", "4a", 0, 0, 0], ["Al", "4b", 0, 0, 0.5], ["Se", "8d", 0.2458, 0.25, 0.125]], "relaxed_in": "LDA", "starting_structure": "a measured one from the Crystallography Open Database", "before_relaxation": {"space_group": "I-42d", "cell": {"a": 5.617, "c": 10.922}, "sites": [["Cu", "4a", 0, 0, 0], ["Al", "4b", 0, 0, 0.5], ["Se", "8d", 0.26, 0.25, 0.125]]}}, "values": {"volume_Å3_per_atom": 20.65, "density_g_per_cm3": 4.99, "formation_energy_eV_per_atom": -0.616, "band_gap_eV": 1.01, "least_direct_gap_eV": 1.01, "magnetic_order": "none"}, "measured": ["Measured at an unlisted temperature: a = 5.617 Å and c = 10.922 Å (Hahn et al., Zeitschrift für anorganische und allgemeine Chemie 271, 153, 1953; COD 1542202). The relaxed volume is 4.1% smaller. In the measured cell, the relaxed fractional coordinates put every atom within 0.08 Å of its measured place."], "notes_on_the_results": {"notes": ["Relaxed CuAlSe₂: space group I-42d, 8 atoms in the primitive cell, 20.65 Å³ per atom, 4.99 g/cm³", "Neighbours: Cu has 4 Se at 2.36 Å [CuSe₄ tetrahedron]. Al has 4 Se at 2.39 Å [AlSe₄ tetrahedron]. Se has 2 Cu at 2.36 Å and 2 Al at 2.39 Å. The shortest Cu–Cu distance is 3.88 Å, Cu–Al 3.88 Å and Al–Al 3.88 Å.", "Formation energy: −0.616 eV per atom, from fcc Cu (space group Fm-3m), fcc Al (space group Fm-3m) and trigonal Se (space group P3_121).", "Magnetism: no moments survive from a start with parallel spins.", "Band gap (LDA): 1.01 eV, direct, at Γ."]}, "run_times": {"this_calculation": ["LDA single point, 2 runs (8 atoms): 7 s (245 k-points) and 21 s (75 k-points, spin-polarised) on 4 vCPUs.", "LDA relaxation (8 atoms, 75 k-points, 5 steps): 8 s on 4 vCPUs (AMD EPYC).", "LDA single point with band energies, 2 runs (8 atoms, 75 k-points): 6 s (bands at 3 k-points) and 36 s (bands at 61 k-points) on 4 vCPUs (Intel Xeon).", "Together these used 5.2 vCPU-minutes."]}}